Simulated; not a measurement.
{"material": "amorphous Ga₇₂In₁₅Sn₁₃ oxide", "family": "amorphous oxide semiconductors", "design": {"base": "Ga", "second": "In", "second_percent": 15, "third": "Sn", "third_percent": 13, "fourth": null, "fourth_percent": 0}, "nominal_atomic_percent": {"Ga": 28.07, "In": 5.85, "O": 61.01, "Sn": 5.07}, "method": "One cell of this glass, which learned potentials quenched from the melt and DFT then relaxed. One cell's values scatter about the glass's. Springs kept the hot anions from pairing. So fast a quench leaves more disorder than a real glass has, and the composition may really crystallise or unmix. VASP then calculated the cells in r²SCAN+rVV10 at one k-point, without spin. A cell counts as relaxed if no force is over 0.15 eV/Å. A learned potential proposes how the ions follow a strain or a field, and directions in which it slides are pinned. That can leave one cell's modulus a fifth too high. The moduli are Voigt's averages, an upper bound. Neighbours are counted within 1.32 times the cation's usual distance to its three nearest anions, and their means are over the cations. The mean bond length averages each kind of bond's median. The formation energy is from the elements' crystals and molecules, whose runs had their own cutoff and k-meshes, with no correction. The electrons' responses are plain r²SCAN's. The spectrum is of independent electrons on a finer mesh, with the empty bands raised by HSE06's shift. Tauc's line is fitted where α is 30,000 to 200,000 per cm, and no gap is given where it ends well below the cells' lowest transitions. The index is at 633 nm, from ε∞ in a finite field, with that spectrum's dispersion.", "check_against_measurements": {"summary": "Against measurements on dense films and bulk glasses of oxides and oxynitrides, this method's mean error, and its root-mean-square error in a change, were: density 1% low and 5% (45 cases); Young's modulus 18% low and 21% (29 cases); index 1% high and 3% (34 cases); dielectric constant κ 3% low and 37% (76 cases); Tauc gap 13% low and 23% (31 cases, and 1 with no value). Over amorphous materials of all sorts, they were 1% high and 2% for 50 bond lengths, and 1% high and 13% for 53 coordination numbers. No formation energy or thermal conductivity was compared.", "properties": {"density": {"bar": "met", "least_change_taken_as_resolved": "12%"}, "Young's modulus": {"bar": "missed, with an error in a change of 21% (23% among films), against a bar of 11% and 64% for predicting no change", "least_change_taken_as_resolved": "26%"}, "refractive index": {"bar": "missed, with an error in a change of 4.1% among films, against a bar of 3.5% and 19% for predicting no change", "least_change_taken_as_resolved": "7%"}, "dielectric constant κ": {"bar": "missed, with an error in a change of 37% (45% among films), against a bar of 15% and 90% for predicting no change", "least_change_taken_as_resolved": "57%"}, "mean bond length": {"bar": "missed, with an error in a change of 2.7% among films, against a bar of 2% and 22% for predicting no change", "least_change_taken_as_resolved": "4%"}, "mean coordination number": {"bar": "missed, with an error in a change of 13% (15% among films), against a bar of 10% and 69% for predicting no change", "least_change_taken_as_resolved": "17%"}}}, "atoms_in_the_cell": {"Ga": 28, "In": 6, "O": 61, "Sn": 5}, "density_g_per_cm3": 6.096, "youngs_modulus_gpa": 149.918, "mean_coordination": 5.179, "mean_bond_length_angstrom": 1.986, "formation_energy_ev_per_atom": -1.966, "static_dielectric_constant": 13.206, "refractive_index": 1.993, "bulk_modulus_gpa": 134.947, "shear_modulus_gpa": 57.01, "electronic_dielectric_constant": 3.833, "hse06_gap_between_levels_at_gamma_ev": 2.929, "failures": [], "structure_from_the_learned_potential": {"cubic_cell_side_angstrom": 10.475, "positions_angstrom": {"Ga": [[9.978, 0.535, 1.946], [4.472, 7.901, 6.936], [0.092, 3.142, 0.26], [5.492, 4.403, 3.024], [5.906, 9.865, 0.418], [6.515, 9.468, 5.033], [0.089, 4.916, 4.121], [7.025, 9.324, 8.261], [7.643, 2.859, 4.985], [0.818, 1.902, 5.556], [5.767, 0.935, 2.884], [0.128, 6.636, 1.732], [8.107, 3.057, 2.123], [5.884, 7.843, 2.538], [6.463, 2.529, 7.702], [8.453, 1.018, 9.714], [1.932, 10.199, 3.822], [5.556, 2.722, 0.223], [2.551, 0.989, 0.798], [2.919, 5.29, 6.048], [2.71, 7.21, 4.024], [0.722, 1.099, 8.56], [6.472, 5.316, 7.48], [1.308, 8.844, 6.634], [3.673, 10.386, 8.626], [9.14, 0.155, 6.344], [8.545, 5.448, 10.168], [1.204, 6.085, 9.009]], "In": [[5.164, 6.164, 10.065], [7.673, 5.918, 4.218], [2.733, 3.182, 3.596], [9.299, 8.758, 3.821], [9.778, 3.681, 7.377], [3.185, 3.274, 8.219]], "O": [[1.973, 8.73, 4.901], [7.52, 6.411, 6.352], [6.394, 3.608, 1.571], [3.727, 4.91, 2.757], [0.9, 4.934, 2.031], [5.071, 10.459, 4.468], [9.989, 5.235, 5.946], [0.564, 0.133, 6.89], [2.938, 2.674, 1.547], [10.18, 10.339, 9.615], [4.149, 1.401, 7.501], [3.393, 3.532, 5.675], [6.422, 1.768, 6.029], [9.385, 2.017, 5.865], [8.828, 6.876, 0.801], [0.788, 7.403, 7.675], [9.813, 2.341, 9.133], [7.662, 9.752, 10.175], [1.403, 4.24, 9.95], [3.132, 6.444, 0.175], [0.804, 3.17, 4.212], [3.089, 9.071, 7.42], [8.779, 4.048, 3.68], [2.925, 9.729, 10.287], [6.346, 6.045, 2.476], [9.765, 5.46, 8.676], [2.466, 1.16, 4.893], [0.675, 7.314, 10.388], [1.796, 5.711, 4.626], [5.214, 3.907, 7.652], [9.669, 6.636, 3.482], [6.019, 8.93, 6.701], [1.593, 7.626, 2.428], [8.07, 0.351, 7.829], [7.733, 3.777, 7.061], [9.676, 9.203, 1.729], [9.814, 8.553, 5.913], [2.422, 1.436, 9.345], [5.198, 6.681, 8.066], [6.357, 4.325, 4.663], [5.096, 1.077, 0.981], [7.355, 1.857, 3.396], [8.433, 7.997, 8.499], [3.919, 6.794, 5.573], [4.3, 4.024, 10.165], [6.332, 9.709, 2.232], [5.4, 9.862, 9.083], [6.935, 5.308, 9.393], [1.187, 2.631, 7.28], [0.732, 1.6, 1.09], [9.069, 4.052, 0.773], [0.119, 0.187, 3.706], [6.807, 2.095, 9.45], [4.065, 7.903, 2.965], [8.603, 1.479, 1.131], [8.147, 10.233, 4.871], [2.73, 10.22, 2.212], [2.452, 5.238, 7.825], [5.23, 8.025, 0.654], [7.123, 8.002, 4.021], [4.718, 2.399, 3.612]], "Sn": [[3.061, 8.301, 1.206], [9.372, 6.885, 7.022], [9.441, 8.562, 10.246], [4.458, 1.673, 5.527], [2.708, 4.615, 1.006]]}}, "structure_relaxed_by_dft": {"cubic_cell_side_angstrom": 10.468, "positions_angstrom": {"Ga": [[9.979, 0.543, 1.972], [4.474, 7.899, 6.92], [0.097, 3.148, 0.28], [5.481, 4.388, 3.037], [5.91, 9.854, 0.419], [6.496, 9.476, 5.009], [0.082, 4.908, 4.118], [7.024, 9.313, 8.255], [7.649, 2.857, 4.996], [0.812, 1.885, 5.553], [5.749, 0.946, 2.874], [0.117, 6.632, 1.729], [8.098, 3.054, 2.125], [5.888, 7.831, 2.526], [6.458, 2.49, 7.7], [8.459, 1.018, 9.708], [1.949, 10.189, 3.828], [5.544, 2.721, 0.217], [2.577, 1.0, 0.806], [2.929, 5.293, 6.051], [2.716, 7.188, 4.007], [0.736, 1.111, 8.559], [6.467, 5.292, 7.465], [1.301, 8.842, 6.625], [3.669, 10.375, 8.616], [9.124, 0.153, 6.334], [8.532, 5.444, 10.16], [1.211, 6.082, 9.005]], "In": [[5.16, 6.159, 10.05], [7.665, 5.915, 4.219], [2.722, 3.209, 3.609], [9.282, 8.749, 3.817], [9.769, 3.681, 7.377], [3.182, 3.277, 8.215]], "O": [[1.966, 8.706, 4.892], [7.522, 6.402, 6.348], [6.379, 3.596, 1.575], [3.718, 4.937, 2.757], [0.887, 4.917, 2.015], [5.034, 10.455, 4.451], [9.987, 5.231, 5.949], [0.566, 0.148, 6.877], [2.934, 2.689, 1.566], [10.185, 10.328, 9.595], [4.154, 1.39, 7.492], [3.394, 3.529, 5.683], [6.413, 1.745, 6.014], [9.367, 2.024, 5.867], [8.815, 6.881, 0.802], [0.79, 7.399, 7.667], [9.809, 2.349, 9.133], [7.669, 9.739, 10.175], [1.402, 4.242, 9.937], [3.127, 6.446, 0.173], [0.788, 3.152, 4.201], [3.08, 9.063, 7.406], [8.77, 4.045, 3.68], [2.905, 9.715, 10.265], [6.351, 6.028, 2.467], [9.756, 5.461, 8.672], [2.476, 1.159, 4.9], [0.681, 7.324, 10.381], [1.796, 5.685, 4.62], [5.205, 3.881, 7.655], [9.664, 6.631, 3.482], [6.02, 8.934, 6.686], [1.595, 7.608, 2.425], [8.052, 0.37, 7.824], [7.721, 3.759, 7.059], [9.686, 9.197, 1.736], [9.797, 8.555, 5.91], [2.438, 1.456, 9.346], [5.197, 6.675, 8.055], [6.346, 4.329, 4.686], [5.051, 1.067, 0.969], [7.342, 1.857, 3.396], [8.436, 7.991, 8.493], [3.935, 6.788, 5.547], [4.287, 4.028, 10.161], [6.348, 9.71, 2.237], [5.397, 9.847, 9.076], [6.921, 5.29, 9.387], [1.194, 2.641, 7.277], [0.744, 1.594, 1.088], [9.056, 4.055, 0.782], [0.128, 0.198, 3.735], [6.807, 2.084, 9.461], [4.07, 7.906, 2.951], [8.603, 1.476, 1.136], [8.137, 10.234, 4.847], [2.731, 10.207, 2.207], [2.469, 5.25, 7.831], [5.237, 8.015, 0.645], [7.116, 7.99, 4.021], [4.713, 2.423, 3.607]], "Sn": [[3.054, 8.297, 1.197], [9.369, 6.88, 7.016], [9.442, 8.563, 10.24], [4.451, 1.676, 5.52], [2.706, 4.619, 1.006]]}}, "run_times": ["melt and quench on the learned potential PET-MAD-S 1.6 (with VASP's single points, to correct its pressure), 6 runs (100 atoms): 3,820 to 6,636 s each on 16 vCPUs (AMD EPYC).", "r²SCAN+rVV10 relaxation in VASP, 6 runs (100 atoms): 1,534 to 4,257 s each on 16 vCPUs (AMD EPYC, Intel Xeon).", "r²SCAN response to a field in VASP, 4 runs (100 atoms): 2,591 to 5,841 s each on 16 vCPUs (AMD EPYC).", "r²SCAN+rVV10 force constants in VASP, 4 runs (100 atoms): 1,439 to 6,434 s each on 16 vCPUs (AMD EPYC, Intel Xeon).", "r²SCAN+rVV10 elastic constants in VASP, with no result: 3,474 s on 16 vCPUs (Intel Xeon).", "HSE06 levels in VASP, 4 runs (100 atoms): 283 to 532 s each on 16 vCPUs (AMD EPYC).", "r²SCAN optical spectrum in VASP, 4 runs (100 atoms): 1,200 to 2,539 s each on 16 vCPUs (AMD EPYC, Intel Xeon).", "r²SCAN+rVV10 elastic constants in VASP, 5 runs (100 atoms): 2,093 to 3,984 s each on 16 vCPUs (AMD EPYC, Intel Xeon)."]}